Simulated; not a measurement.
{"title": "The residual resistivity of NiAl (CsCl type) with C between the sites (begun at the place that a DFT search chose), 6.1 for each 100 of all its sites", "composition, at.%": {"Ni": 47.1, "Al": 47.1, "C": 5.8}, "the perfect crystal": "NiAl (CsCl type), Pm-3m (221)", "series": ["The residual resistivity of NiAl (CsCl type) with C between the sites (begun at the place that a DFT search chose)", "The residual resistivity of NiAl (CsCl type) with defects, about 6 for each 100 of all the crystal's sites", "The residual resistivity of conductors with C between the sites, about 6 for each 100 of all the crystal's sites"], "method": "The Kubo–Greenwood formula, summed by our own script on the levels and velocities of plane-wave PAW DFT in VASP 6.6.1, in r²SCAN, PBEsol and LDA, all on structures that PBEsol relaxed at 520 eV on 2×2×2 k-points. Each method has one self-consistent run on each cell, on 8 other inequivalent k-points, at 400 eV, with a Gaussian smearing of 0.1 eV and the PBE PAW datasets C, Al and Ni. These cells have no spin, since PBEsol, begun with parallel moments, had kept none over 0.15 μB by the end of its relaxation, though its iterations can lose weak ones. A periodic cell conducts perfectly by itself, so each one's conductivity, as a mean over directions, was summed with an added scattering rate η of 0.1 to 0.5 eV (a Lorentzian's half width), and fitted to 1/(ρ + aη) + cη. The result is the cells' mean ρ, and the extrapolation is our own. The atoms are at rest, so it leaves out phonons, as well as grain boundaries, surfaces, spin–orbit coupling and localisation beyond the cell.", "structures found by": "Three supercells of different shapes each had 106 Ni and 106 Al sites. In each, 13 C atoms were put at random, but at least 2.45 Å apart, on images of one place. That place is the lowest that our other runs' first search by DFT found for a lone one, as the learned potential PET-MAD then relaxed it. The potential's own search chose another. Each cell was shaken and relaxed on PET-MAD, and PBEsol then relaxed its atoms and its cell. The disorder is frozen in, and wasn't annealed. We didn't calculate whether the crystal would hold so much, or would hold it in this form, so a real film may instead have other defects, clusters or a second phase.", "our tests": "We compared about 680 of our results with about 3 defects for each 100 sites, in PBEsol, with the dilute limit by another method and program, which they needn't match exactly. In hosts with ample carriers, about 530 defects with no spin gave a median of 0.99 times that limit, with four fifths between 0.78 and 1.22 times, and all between 0.3 and 2.5. Another 70 weak scatterers, whose limit is under 5 µΩ·cm, gave 0.8 to 2.3 times, and 34 that were run with spin 0.2 to 1.9. In semimetals and other hosts with few carriers, 46 gave 0.1 to 3.3 times. That leaves out the cases that we call unresolved and ten whose guests lay in another place, and no larger amount was compared. The functionals share these errors, so their spread is no bound on them.", "lab check": "This method narrowly passed its lab check on crystals. r²SCAN (or PBEsol, for three with moments) was off by a factor of 1.32 on average, where our limit for passing is 1.35, against the measured residual resistivities of 21 crystals with 2 to 26% of vacancies or solutes. It gave 0.6 to 1.3 times the measured value, but 3.5 times for one nitride whose perfect crystal is unstable. It put in the right order all ten pairs that differ only in amount, and whose measured values differ by over 20%. None had interstitials or exchanged atoms, and none was of NiAl, TiN, Ru, Mo, Rh or Ir.", "doubts": ["Some of these results are doubtful; see the notes after them."], "results": {"r²SCAN": {"the residual resistivity, in µΩ·cm": 72.1, "the same from each cell alone, µΩ·cm": [75.7, 72.9, 67.7], "the same from η of 0.2 to 0.6 eV, µΩ·cm": 74.0, "the same for the perfect crystal, which should give zero, µΩ·cm": 0.3, "states at the Fermi level, per eV and atom": 0.35, "the perfect crystal's states there": 0.38}, "PBEsol": {"the residual resistivity, in µΩ·cm": 71.7, "the same from each cell alone, µΩ·cm": [74.5, 72.4, 68.2], "the same from η of 0.2 to 0.6 eV, µΩ·cm": 73.5, "the same for the perfect crystal, which should give zero, µΩ·cm": 0.3, "states at the Fermi level, per eV and atom": 0.37, "the perfect crystal's states there": 0.39}, "LDA": {"the residual resistivity, in µΩ·cm": 71.1, "the same from each cell alone, µΩ·cm": [73.7, 71.7, 67.9], "the same from η of 0.2 to 0.6 eV, µΩ·cm": 72.9, "the same for the perfect crystal, which should give zero, µΩ·cm": 0.3, "states at the Fermi level, per eV and atom": 0.36, "the perfect crystal's states there": 0.39}}, "the methods' range, as % of their mean": 1, "the resistivity over the number of defects for each 100 of all the sites, µΩ·cm": {"r²SCAN": 12, "PBEsol": 12, "LDA": 12}, "each element's rough share of the states at the Fermi level within the atoms' spheres, in r²SCAN, %": {"Ni": 88, "Al": 8, "C": 4}, "cells with as many guests that began elsewhere (each has its own random arrangements)": {"begun at the place that a learned potential chose": {"r²SCAN": {"their mean energy over these cells', eV for each guest": -0.02, "the residual resistivity, in µΩ·cm": 89.9}, "PBEsol": {"their mean energy over these cells', eV for each guest": 0.02, "the residual resistivity, in µΩ·cm": 86.8}, "LDA": {"their mean energy over these cells', eV for each guest": 0.03, "the residual resistivity, in µΩ·cm": 86.2}}}, "the relaxed cells, in PBEsol": {"density, g/cm³": 5.88, "the perfect crystal's density, g/cm³": 6.09, "swelling over the perfect crystal with as many sites, % by volume (unsure by 0.5 points or more)": 5.2, "a guest's mean number of host atoms within 1.25 times its distance from the second nearest": {"Al": 2.6, "Ni": 3.6}, "the largest principal strain of any cell against the perfect crystal, at equal volumes, % (unsure by up to 2 points)": 3.3, "rms move of the atoms from their sites, Å": 0.25, "shortest and typical distance from an atom of the first element to the nearest of the second, Å": {"C–C": [2.76, 3.15], "C–Al": [1.88, 1.93], "C–Ni": [1.83, 1.93], "Al–Al": [2.54, 2.75], "Al–Ni": [2.3, 2.43], "Ni–Ni": [2.47, 2.72]}}, "the first cell": {"vectors, Å": [[-0.015, -11.551, 6.006], [2.83, -5.766, -12.0], [14.207, 2.906, 3.002]], "atoms, Å": [["C", 6.82, -7.06, -5.88], ["C", 1.84, -7.23, 3.07], ["C", 1.39, -4.22, -0.14], ["C", 3.62, -4.7, -2.88], ["C", 7.65, -10.06, -5.83], ["C", 15.57, -7.12, -0.01], ["C", 9.88, -12.94, -3.04], ["C", 12.7, -8.67, 4.56], ["C", 5.87, -10.22, 0.14], ["C", 2.98, -8.13, -4.37], ["C", 12.77, -1.46, -3.02], ["C", 4.09, -8.67, 1.56], ["C", 14.21, -7.18, -4.54], ["Al", 4.45, -9.97, -7.4], ["Al", 4.2, -15.85, -4.54], ["Al", 4.24, -12.95, -4.43], ["Al", 4.11, -13.08, -1.6], ["Al", 4.27, -9.94, -4.43], ["Al", 4.35, -10.28, -1.34], ["Al", 4.36, -10.56, 1.53], ["Al", 4.24, -10.22, 4.54], ["Al", 4.34, -7.06, -7.64], ["Al", 4.7, -7.15, -4.84], ["Al", 4.16, -7.02, -1.33], ["Al", 4.26, -6.79, 1.53], ["Al", 4.16, -7.2, 4.44], ["Al", 4.21, -4.27, -7.67], ["Al", 4.25, -4.35, -4.75], ["Al", 4.37, -4.17, -1.15], ["Al", 4.32, -4.14, 1.54], ["Al", 7.18, -10.0, -7.76], ["Al", 4.27, -13.18, 1.49], ["Al", 4.26, -1.44, -1.4], ["Al", 4.29, -1.36, 1.42], ["Al", 7.13, -15.84, -4.58], ["Al", 7.11, -12.98, -4.53], ["Al", 7.16, -13.09, -1.54], ["Al", 7.0, -10.05, -3.98], ["Al", 7.16, -10.07, -1.34], ["Al", 7.15, -10.07, 1.67], ["Al", 7.11, -10.1, 4.45], ["Al", 7.14, -7.06, -7.84], ["Al", 7.14, -7.14, -3.96], ["Al", 7.12, -7.11, -1.3], ["Al", 7.17, -7.14, 1.57], ["Al", 7.11, -7.26, 4.35], ["Al", 9.97, -13.02, -4.95], ["Al", 7.18, -4.24, -7.7], ["Al", 7.04, -4.31, -4.38], ["Al", 7.15, -4.28, -1.42], ["Al", 7.19, -4.28, 1.53], ["Al", 7.07, -4.24, 4.45], ["Al", 7.06, -13.08, 1.58], ["Al", 7.18, -1.46, -1.45], ["Al", 7.19, -1.36, 1.47], ["Al", 9.91, -7.1, -7.6], ["Al", 7.16, -10.05, 7.35], ["Al", 9.92, -12.96, -1.13], ["Al", 9.66, -10.05, -4.63], ["Al", 9.94, -10.06, -1.32], ["Al", 9.98, -10.1, 1.55], ["Al", 9.99, -10.2, 4.46], ["Al", 9.78, -7.16, -4.4], ["Al", 9.97, -7.17, -1.41], ["Al", 10.01, -7.17, 1.6], ["Al", 9.97, -7.12, 4.53], ["Al", 12.76, -12.94, -4.59], ["Al", 9.88, -4.31, -7.52], ["Al", 9.89, -4.32, -4.49], ["Al", 9.98, -4.26, -1.43], ["Al", 9.95, -4.31, 1.6], ["Al", 9.92, -4.2, 4.56], ["Al", 9.91, -1.49, -4.49], ["Al", 9.96, -1.46, -1.46], ["Al", 9.93, -1.42, 1.57], ["Al", 12.72, -7.16, -7.48], ["Al", 9.95, 1.5, 1.49], ["Al", 12.74, -12.92, -1.62], ["Al", 12.58, -10.05, -4.52], ["Al", 12.74, -10.01, -1.58], ["Al", 12.8, -10.08, 1.49], ["Al", 12.78, -10.57, 4.58], ["Al", 12.32, -7.22, -4.52], ["Al", 12.69, -7.22, -1.58], ["Al", 12.75, -7.18, 1.63], ["Al", 12.8, -6.78, 4.68], ["Al", 12.78, -7.13, 7.5], ["Al", 12.76, -4.33, -7.56], ["Al", 12.68, -4.31, -4.63], ["Al", 12.71, -4.4, -1.47], ["Al", 12.78, -4.33, 1.56], ["Al", 12.82, -4.14, 4.57], ["Al", 15.69, -10.08, -4.48], ["Al", 12.78, -1.44, -4.93], ["Al", 12.78, -1.64, -1.11], ["Al", 12.79, -1.48, 1.57], ["Al", 12.78, -1.39, 4.52], ["Al", 12.78, 1.4, 1.51], ["Al", 15.6, -4.33, -7.56], ["Al", 15.54, -12.95, -1.6], ["Al", 15.58, -10.0, -1.61], ["Al", 15.54, -10.12, 1.49], ["Al", 1.38, -13.17, 1.55], ["Al", 16.09, -7.25, -4.69], ["Al", 15.59, -7.1, -1.93], ["Al", 1.38, -10.22, -1.09], ["Al", 1.43, -10.21, 1.59], ["Al", 1.39, -10.2, 4.53], ["Al", 15.55, -4.23, -4.6], ["Al", 15.36, -4.38, -1.75], ["Al", 1.4, -7.36, -1.5], ["Al", 1.46, -7.25, 1.19], ["Al", 4.32, -12.94, -7.06], ["Al", 15.58, -1.42, -4.66], ["Al", 1.43, -4.46, -4.62], ["Al", 1.72, -4.67, -2.0], ["Al", 1.3, -4.19, 1.82], ["Al", 1.39, -1.47, -1.54], ["Al", 4.2, -7.11, -10.51], ["Ni", 0.27, -5.99, 3.07], ["Ni", 14.14, -8.65, 8.95], ["Ni", 2.83, -14.44, -5.96], ["Ni", 2.71, -14.42, -3.12], ["Ni", 2.97, -11.43, -5.93], ["Ni", 2.73, -11.45, -3.08], ["Ni", 2.75, -11.79, 0.12], ["Ni", 2.84, -11.72, 2.99], ["Ni", 2.87, -8.42, -8.93], ["Ni", 2.94, -8.5, -6.23], ["Ni", 2.96, -8.84, -2.6], ["Ni", 2.93, -8.76, 0.01], ["Ni", 2.84, -8.87, 3.09], ["Ni", 2.76, -5.71, -9.09], ["Ni", 2.83, -5.76, -6.17], ["Ni", 2.89, -6.4, -3.44], ["Ni", 2.75, -5.5, 0.17], ["Ni", 2.83, -5.56, 2.99], ["Ni", 2.75, -2.96, -6.1], ["Ni", 2.95, -2.85, -3.0], ["Ni", 2.73, -2.82, 0.1], ["Ni", 2.79, -0.03, 0.02], ["Ni", 5.68, -14.5, -5.95], ["Ni", 5.68, -14.42, -3.1], ["Ni", 5.85, -11.34, -5.84], ["Ni", 5.67, -11.67, -2.94], ["Ni", 5.64, -12.02, -0.13], ["Ni", 5.72, -11.69, 3.18], ["Ni", 5.68, -8.54, -9.06], ["Ni", 6.03, -8.84, -5.95], ["Ni", 5.63, -8.52, -2.71], ["Ni", 5.57, -8.37, 0.12], ["Ni", 5.47, -8.67, 2.99], ["Ni", 5.61, -8.64, 5.83], ["Ni", 5.68, -5.67, -9.13], ["Ni", 5.78, -5.47, -6.24], ["Ni", 5.44, -5.61, -2.89], ["Ni", 5.75, -5.68, 0.1], ["Ni", 5.76, -5.68, 2.98], ["Ni", 5.69, -2.93, -6.14], ["Ni", 5.67, -2.89, -2.87], ["Ni", 5.83, -2.82, 0.09], ["Ni", 5.77, -2.76, 2.87], ["Ni", 5.76, 0.03, -0.03], ["Ni", 8.62, -14.41, -3.14], ["Ni", 8.48, -11.72, -6.23], ["Ni", 8.56, -11.52, -2.79], ["Ni", 8.45, -11.59, 0.14], ["Ni", 8.52, -11.61, 2.97], ["Ni", 8.43, -8.28, -6.08], ["Ni", 8.52, -8.65, -2.7], ["Ni", 8.62, -8.56, 0.13], ["Ni", 8.63, -8.65, 3.02], ["Ni", 8.64, -8.7, 5.83], ["Ni", 8.61, -5.65, -9.2], ["Ni", 8.37, -5.74, -5.94], ["Ni", 8.58, -5.66, -2.83], ["Ni", 8.62, -5.71, 0.05], ["Ni", 8.57, -5.71, 3.07], ["Ni", 8.46, -2.97, -5.92], ["Ni", 8.55, -2.89, -2.98], ["Ni", 8.59, -2.86, 0.07], ["Ni", 8.53, -2.81, 3.03], ["Ni", 8.59, 0.02, -0.03], ["Ni", 11.26, -14.35, -3.0], ["Ni", 11.28, -11.41, -6.1], ["Ni", 11.18, -11.5, -3.06], ["Ni", 11.4, -11.42, 0.0], ["Ni", 11.35, -11.69, 2.92], ["Ni", 11.1, -8.58, -6.04], ["Ni", 11.14, -8.72, -3.02], ["Ni", 11.43, -8.61, 0.08], ["Ni", 11.43, -8.66, 3.1], ["Ni", 11.41, -8.67, 6.0], ["Ni", 11.35, -5.68, -9.02], ["Ni", 11.2, -5.74, -6.05], ["Ni", 11.26, -5.68, -2.98], ["Ni", 11.36, -5.78, 0.07], ["Ni", 11.36, -5.63, 3.11], ["Ni", 11.27, -5.57, 6.08], ["Ni", 11.32, -2.97, -6.08], ["Ni", 11.38, -2.85, -3.03], ["Ni", 11.3, -2.93, 0.15], ["Ni", 11.36, -2.84, 3.04], ["Ni", 11.32, -0.09, 0.12], ["Ni", 11.34, -0.01, 2.98], ["Ni", 14.16, -14.38, -3.05], ["Ni", 14.14, -11.44, -3.08], ["Ni", 14.17, -11.43, -0.16], ["Ni", 14.18, -11.69, 2.95], ["Ni", 14.17, -8.59, -5.88], ["Ni", 14.14, -8.61, -3.19], ["Ni", 14.18, -8.54, 0.02], ["Ni", 14.11, -8.76, 3.2], ["Ni", 14.09, -8.7, 5.96], ["Ni", 14.2, -5.83, -5.95], ["Ni", 13.99, -5.76, -3.22], ["Ni", 14.08, -5.87, 0.04], ["Ni", 14.15, -5.7, 3.06], ["Ni", 14.45, -5.63, 6.07], ["Ni", 14.18, -2.9, -6.19], ["Ni", 14.09, -2.87, -3.13], ["Ni", 14.24, -3.09, 0.02], ["Ni", 14.31, -2.81, 2.95], ["Ni", 14.31, -0.19, 0.07], ["Ni", 14.23, 0.0, 2.95]]}, "notes_on_the_results": {"doubts": ["A cell changed its shape by 3%, which a film's surroundings might not allow.", "A relaxation stopped early, with forces of up to 0.11 eV/Å and pressures of up to 0.5 GPa."]}, "run_times": ["relaxations with the learned potential PET-MAD, and not DFT, 5 runs (55 to 225 atoms): 26 to 214 s each on 4 vCPUs (AMD EPYC, Intel Xeon).", "PBEsol test for moments, in VASP, 4 runs (212 to 225 atoms): 1,665 to 3,123 s each on 32 vCPUs (AMD EPYC).", "PBEsol relaxation, in VASP, 9 runs (212 to 225 atoms): 840 to 8,898 s each on 32 vCPUs (AMD EPYC, Intel Xeon).", "r²SCAN single point with optical matrix elements, in VASP, 6 runs (212 to 225 atoms): 2,317 to 4,990 s each on 32 vCPUs (AMD EPYC, Intel Xeon).", "PBEsol single point with optical matrix elements, in VASP, 6 runs (212 to 225 atoms): 1,290 to 3,495 s each on 32 vCPUs (AMD EPYC).", "LDA single point with optical matrix elements, in VASP, 6 runs (212 to 225 atoms): 933 to 2,278 s each on 32 vCPUs (AMD EPYC, Intel Xeon)."]}